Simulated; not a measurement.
{"formula": "C13H6HgN4OS2", "space_group": "C2/c", "property": "electric field gradients and quadrupole couplings", "method": {"name": "r²SCAN+rVV10", "program": "dft", "known_error": "These runs use's own PAW data, which differ from the ground state's."}, "notes": ["The gradients are for atoms at rest. Vzz is the tensor's principal value of largest size. A coupling is the size of eQVzz/h, for the isotope's tabulated quadrupole moment Q (Stone, IAEA, INDC(NDS)-0833, 2021). A site's number counts its element's sites in the structure's order.", "Spin–orbit coupling is left out, which can move the gradients at and beside Hg. In our tests it moved some heavy elements' by next to nothing, and Bi's in Bi₂Se₃ by over half.", "We haven't compared a gradient at Hg with measurement, so the known error doesn't cover it.", "Our tests had no ²H, and no ¹⁴N in a molecule. Where water or a CH₃, NH₃ or NH₄ group turns, a measured coupling is an average, and can be far smaller.", "The remaining notes are on the crystal's structure and ground state.", "In a crystal of molecules, the gap in r²SCAN+rVV10 was typically 35 to 45% narrower than by G₀W₀ in our tests."], "caution": "Some of these results are doubtful; see the notes after them.", "values": {"sites": {"Hg": {"Vzz_1e21_V_per_m2": -32.8, "asymmetry": 0.67, "Vzz_axis": "at 21° to its shortest bond (to S)", "isotope": "201Hg", "quadrupole_coupling_size_MHz": 307, "highest_NQR_line_MHz": 165}, "C1": {"Vzz_1e21_V_per_m2": 4.67, "asymmetry": 0.1}, "C2": {"Vzz_1e21_V_per_m2": 3.19, "asymmetry": 0.48}, "C3": {"Vzz_1e21_V_per_m2": 2.71, "asymmetry": 0.37}, "C4": {"Vzz_1e21_V_per_m2": 4.49, "asymmetry": 0.12}, "C5": {"Vzz_1e21_V_per_m2": 3.59, "asymmetry": 0.79}, "C6": {"Vzz_1e21_V_per_m2": 3.34, "asymmetry": 0.12}, "C7": {"Vzz_1e21_V_per_m2": -3.09, "asymmetry": 0.04}, "O": {"Vzz_1e21_V_per_m2": -17.8, "asymmetry": 0.42, "isotope": "17O", "quadrupole_coupling_size_MHz": 11.0, "highest_NQR_line_MHz": 3.2}, "N1": {"Vzz_1e21_V_per_m2": -6.59, "asymmetry": 0.21, "isotope": "14N", "quadrupole_coupling_size_MHz": 3.26, "highest_NQR_line_MHz": 2.61}, "N2": {"Vzz_1e21_V_per_m2": -6.99, "asymmetry": 0.29, "isotope": "14N", "quadrupole_coupling_size_MHz": 3.46, "highest_NQR_line_MHz": 2.84}, "H1": {"Vzz_1e21_V_per_m2": 2.66, "asymmetry": 0.04, "isotope": "2H", "quadrupole_coupling_size_MHz": 0.184, "highest_NQR_line_MHz": 0.139}, "H2": {"Vzz_1e21_V_per_m2": 2.7, "asymmetry": 0.05, "isotope": "2H", "quadrupole_coupling_size_MHz": 0.187, "highest_NQR_line_MHz": 0.142}, "H3": {"Vzz_1e21_V_per_m2": 2.69, "asymmetry": 0.05, "isotope": "2H", "quadrupole_coupling_size_MHz": 0.186, "highest_NQR_line_MHz": 0.142}, "S": {"Vzz_1e21_V_per_m2": 19.8, "asymmetry": 0.98, "isotope": "33S", "quadrupole_coupling_size_MHz": 33.2, "highest_NQR_line_MHz": 19.1}}}, "structure": {"cell": {"a": 10.318, "b": 15.955, "c": 8.189, "beta": 94.78}, "sites": [["Hg", "4e", 0, 0.0688, 0.25], ["C", "4e", 0, 0.4015, 0.25], ["C", "8f", 0.0279, 0.2622, 0.3347], ["C", "8f", 0.0457, 0.3446, 0.3886], ["C", "8f", 0.0963, 0.3586, 0.5477], ["C", "8f", 0.1057, 0.2078, 0.5777], ["C", "8f", 0.127, 0.2875, 0.6431], ["C", "8f", 0.2183, 0.0927, 0.0042], ["O", "4e", 0, 0.4774, 0.25], ["N", "8f", 0.056, 0.1944, 0.4228], ["N", "8f", 0.2424, 0.1462, 0.9143], ["H", "8f", 0.1098, 0.4212, 0.5975], ["H", "8f", 0.1301, 0.1532, 0.6523], ["H", "8f", 0.1672, 0.2925, 0.7692], ["S", "8f", 0.1919, 0.0139, 0.1298]], "relaxed_in": "r²SCAN+rVV10", "starting_structure": "a measured one from the Crystallography Open Database"}, "ground_state": {"method": "r²SCAN+rVV10", "program": "dft", "energy_above_hull_meV_per_atom": 303, "magnetic_order": "none"}, "notes_on_the_results": {"notes": ["Where the asymmetry is near 1, Vzz's sign and axis say little.", "The remaining notes are on the crystal's structure and ground state.", "Its volume ends 5% smaller than in the measured structure from which it began. The calculation leaves out thermal and zero-point expansion."]}, "run_times": {"this_property": ["r²SCAN+rVV10 single point with electric field gradients (54 atoms, 64 k-points): 99 s on 4 vCPUs (Intel Xeon)."]}}